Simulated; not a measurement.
{"formula": "Rb3NpS4", "space_group": "P2/c", "property": "band gap", "method": {"name": "HSE06, without phonons or spin–orbit coupling", "program": "dft", "known_error": "We have no test on such magnets, and in our tests on four magnetic dioxides of actinides HSE06 missed the measured gap by 0.3 eV on average."}, "notes": ["Whether the gap is direct is judged in the zone of the magnetic cell, which is twice as large as the crystal's primitive cell and folds its bands.", "Spin–orbit coupling, which is left out, splits a partly filled f shell, and may change this gap markedly.", "The remaining notes are on the crystal's structure and ground state.", "A partly filled 5f shell has several states in r²SCAN, and a calculation can end in one that is up to 0.1 eV per atom above the lowest, with another gap and another ranking of the magnetic orders.", "The ground state's moments on neptunium are the spins alone, without the orbital moments that spin–orbit coupling brings. The real moments on neptunium, and their order, may be quite different, or they may vanish.", "r²SCAN puts the filled 5f levels of neptunium too high and the empty ones too low, so the real gap may be much wider than r²SCAN's.", "r²SCAN+rVV10 can choose the wrong magnetic order, or give one to a crystal that really has none."], "caution": "The crystal's structure or ground state is in some doubt; see the notes after the results.", "structure": {"cell": {"a": 8.036, "b": 9.012, "c": 7.219, "beta": 109.18}, "sites": [["Rb", "2e", 0, 0.1071, 0.25], ["Rb", "2e", 0, 0.6128, 0.25], ["Rb", "2f", 0.5, 0.3902, 0.25], ["Np", "2f", 0.5, 0.8858, 0.25], ["S", "4g", 0.2864, 0.3119, 0.5524], ["S", "4g", 0.3186, 0.0985, 0.0023]], "relaxed_in": "r²SCAN+rVV10", "starting_structure": "a calculated one from the Alexandria database"}, "values": {"band_gap_eV": 1.15, "gap_type": "indirect", "least_direct_gap_eV": 1.2, "band_gap_with_spin_orbit_eV": null}, "ground_state": {"method": "r²SCAN+rVV10", "program": "dft", "energy_above_hull_meV_per_atom": 44, "band_gap_eV": 0.65, "band_gap_with_spin_orbit_eV": 0.6, "magnetic_order": "antiferromagnetic", "kind_of_order_is_decided_in_this_method": false}, "notes_on_the_results": {"notes": ["HSE06 with spin–orbit coupling isn't set up here for magnets. The change that the coupling makes in r²SCAN+rVV10 would leave a gap of 1.10 eV, but what it does to this partly filled shell there needn't hold in HSE06.", "The remaining notes are on the crystal's structure and ground state.", "The magnetic order is undecided, since the lowest states are too close to rank with confidence.", "The ground state's band edges weren't searched for again with spin–orbit coupling, so its gap with that may be too wide."]}, "run_times": {"this_property": ["HSE06 single point with band energies, 2 runs (32 atoms, 8 k-points, bands at 5 k-points, spin-polarised): 14 to 23 min each on 32 vCPUs (Intel Xeon).", "PBEsol+U single point, 2 runs (32 atoms, 4 k-points, spin-polarised): 35 s to 2.0 min each on 4 vCPUs (Intel Xeon).", "PBEsol+U search for the lowest filling of the orbitals (32 atoms, 4 k-points, spin-polarised, light settings): 8.4 min on 4 vCPUs (Intel Xeon).", "Together these used 20 vCPU-hours."]}}